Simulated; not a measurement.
{"formula": "TaNiRuRh", "space_group": "Pmmm", "property": "orbital make-up of the electronic states", "method": {"name": "r²SCAN, with Löwdin's projections of the states", "program": "our DFT code", "known_error": "In our tests on 61 crystals, our DFT code and VASP agreed within 0.05 eV on a centre and 1 point on a share nine times in ten, but another choice of orbitals often changes a share by 10 to 60% of itself, and typically moves a centre by 0.1 eV, or by 0.3 for an early metal's d and 0.7 for a metal's p."}, "notes": ["Our DFT code projects the states on free atoms' orbitals, made orthogonal by Löwdin's method, and our own script averages over energy, so counts and shares are approximate.", "A shell's centre is the mean energy of the middle 80% of its filled states, over all its element's atoms, and its marks are the means around their 10% and 90% points. Its count includes its share of the bonds, so a formally empty shell has one too.", "Energies are from the Fermi level, and states are counted down to −12 eV, or −17 for Ta 5d. A shell may have gaps between its marks, so its centre is a mean and needn't be a level. Weight in a distant band can pull a mark far out, and the centre too.", "Densities of states are of both spins, and are converged to about 5%, except beside narrow peaks and in dips. Those at the Fermi level are averaged over about 0.1 eV, so beside a steep edge they take in its tail.", "The rest of the states lies in shells that aren't named, such as most elements' outer s, or in no orbital, as between the atoms. Most metals' empty p shells aren't projected on, so their neighbours' counts and shares take in part of that weight.", "These states are calculated without spin–orbit coupling, which would split Ta 5d."], "caution": "The crystal's structure or ground state is in some doubt; see the notes after the results.", "values": {"filled_shells": {"Ta 5d": {"electrons_per_atom": 3.8, "centre_eV": -3.31, "lower_mark_eV": -5.4, "upper_mark_eV": -1.0}, "Ni 3d": {"electrons_per_atom": 8.7, "centre_eV": -2.09, "lower_mark_eV": -4.0, "upper_mark_eV": -0.9}, "Ru 4d": {"electrons_per_atom": 7.3, "centre_eV": -2.73, "lower_mark_eV": -5.1, "upper_mark_eV": -0.6}, "Rh 4d": {"electrons_per_atom": 8.2, "centre_eV": -3.25, "lower_mark_eV": -5.2, "upper_mark_eV": -1.0}}, "states_at_the_fermi_level_per_eV_per_atom": 0.74, "mean_states_per_eV_per_atom_in_ranges_from_the_fermi_level": {"−1.5 to 0 eV": 1.18, "−0.3 to 0 eV": 0.77, "0 to 0.3 eV": 0.79, "0 to 1.5 eV": 0.47}, "shares_at_the_fermi_level_percent": {"Ru 4d": 33, "Rh 4d": 27, "Ni 3d": 24, "Ta 5d": 8, "the rest": 8}, "states_at_the_fermi_level_per_eV_per_atom_of_its_element": {"Ta 5d": 0.23, "Ni 3d": 0.71, "Ru 4d": 0.99, "Rh 4d": 0.8}}, "structure": {"cell": {"a": 3.674, "b": 3.82, "c": 3.903}, "sites": [["Ta", "1a", 0, 0, 0], ["Ni", "1g", 0, 0.5, 0.5], ["Ru", "1f", 0.5, 0.5, 0], ["Rh", "1d", 0.5, 0, 0.5]], "relaxed_in": "r²SCAN", "starting_structure": "a calculated one from the Alexandria database"}, "ground_state": {"method": "r²SCAN", "program": "our DFT code", "energy_above_hull_meV_per_atom": 20, "magnetic_order": "ferromagnetic", "kind_of_order_is_decided_in_this_method": false}, "notes_on_the_results": {"notes": ["Within 1.5 eV of the Fermi level the density of states, per eV and atom and averaged over about 0.1 eV, is highest (1.89) at the lower end of that range. Within 1.5 eV of the Fermi level it is lowest (0.13) at +0.85 eV.", "The remaining notes are on the crystal's structure and ground state.", "DFT often gives a metal weak moments that the real one lacks, so this one's may not be real."]}, "run_times": {"this_property": ["Our DFT code, r²SCAN single point with density of states (4 atoms, 810 k-points, 5,202-point k-mesh for the density of states, spin-polarised): 33 s on 16 vCPUs (AMD EPYC)."]}}